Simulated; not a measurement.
{"formula": "NaCr5S8", "space_group": "Cm", "property": "band gap", "method": {"name": "HSE06, without phonons or spin–orbit coupling", "program": "dft", "known_error": "In our tests on 44 magnetic insulators of 3d metals, HSE06 missed the measured gap, mostly an edge of absorption, by 0.7 eV on average, and was usually too wide."}, "notes": ["Whether the gap is direct is judged in the zone of the magnetic cell, which is twice as large as the crystal's primitive cell and folds its bands.", "HSE06 can open a false gap in a magnetic chalcogenide, pnictide or intermetallic compound of V, Cr, Fe, Co or Ni that is really a metal, or make a real gap far too wide: in one of our tests three times the measured one.", "The remaining notes are on the crystal's structure and ground state.", "r²SCAN can choose the wrong magnetic order, or give one to a crystal that really has none."], "values": {"band_gap_eV": 2.15, "gap_type": "indirect", "least_direct_gap_eV": 2.35}, "structure": {"cell": {"a": 18.006, "b": 3.479, "c": 8.574, "beta": 106.14}, "sites": [["Na", "2a", 0, 0, 0], ["Cr", "2a", 0.1202, 0, 0.475], ["Cr", "2a", 0.1695, 0, 0.8346], ["Cr", "2a", 0.4657, 0, 0.5007], ["Cr", "2a", 0.7595, 0, 0.1724], ["Cr", "2a", 0.8075, 0, 0.5329], ["S", "2a", 0.0402, 0, 0.6543], ["S", "2a", 0.226, 0, 0.3511], ["S", "2a", 0.2926, 0, 0.0187], ["S", "2a", 0.3839, 0, 0.6837], ["S", "2a", 0.5466, 0, 0.3164], ["S", "2a", 0.6347, 0, 0.9887], ["S", "2a", 0.7017, 0, 0.6579], ["S", "2a", 0.8876, 0, 0.3553]], "relaxed_in": "r²SCAN", "starting_structure": "a calculated one from the Alexandria database"}, "ground_state": {"method": "r²SCAN", "program": "dft", "energy_above_hull_meV_per_atom": 12, "band_gap_eV": 1.39, "magnetic_order": "antiferromagnetic"}, "run_times": {"this_property": ["HSE06 single point with band energies (28 atoms, 12 k-points, bands at 8 k-points, spin-polarised): 3.0 min on 16 vCPUs (Intel Xeon)."]}}